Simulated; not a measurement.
{"formula": "Cu2MgO4", "space_group": "R3m", "property": "magnetic ground state among collinear orders", "method": {"name": "r²SCAN", "program": "dft", "known_error": "On oxides and halides that come out as metals without a U in our tests, it told rightly whether a magnet has a net moment or is an antiferromagnet in 25 of 44, and gave moments to 32 of 38 that have no magnetic order. Its competing phases and elements may have used any of our builds. Put on one zero, their energies agreed within 0.13 meV per atom in nine of ten, but about one magnetic run in fifty ended in another state."}, "notes": ["The moments are spins alone, and a site's is that within a sphere whose radius is about 0.4 of its atom's shortest bond.", "A label such as Cu1 counts that element's sites, in the structure's order.", "Without a U, r²SCAN can turn an insulating oxide or halide with moments into a metal.", "r²SCAN can give a metal moments that are too large, or that the real one lacks, and can choose the wrong order."], "caution": "Some of these results are doubtful; see the notes after them.", "values": {"magnetic_order": "antiferromagnetic", "kind_of_order_is_decided_in_this_method": true, "net_moment_μB_per_formula_unit": 0.0, "site_moments_μB": {"Cu1": [0.62, -0.62], "Cu2": [0.88, -0.88, 0.83, -0.83], "O1": [0.49, -0.49], "O3": [0.14, -0.14, 0.03, -0.03], "O4": [0.29, -0.29]}, "list_of_orders": [{"order": "the ground state's order (spins opposed in none of the Cu2–Cu2 pairs at 2.91 Å, 2/3 at 2.94 Å, 2/3 of the Cu1–Cu2 pairs at 3.38 Å and 2/3 at 3.51 Å)", "energy_meV_per_magnetic_atom": -2.5}, {"order": "spins opposed in none of the Cu2–Cu2 pairs at 2.91 Å, none at 2.94 Å, all of the Cu1–Cu2 pairs at 3.38 Å and all at 3.51 Å", "energy_meV_per_magnetic_atom": 0}, {"order": "spins opposed in none of the Cu2–Cu2 pairs at 2.91 Å, none at 2.94 Å, all of the Cu1–Cu2 pairs at 3.38 Å and none at 3.51 Å", "energy_meV_per_magnetic_atom": 3.9}]}, "structure": {"cell": {"a": 5.854, "c": 14.271}, "sites": [["Cu", "3a", 0, 0, 0], ["Cu", "9b", 0.165, 0.835, 0.4535], ["Mg", "3a", 0, 0, 0.2377], ["Mg", "3a", 0, 0, 0.6191], ["O", "3a", 0, 0, 0.3781], ["O", "3a", 0, 0, 0.864], ["O", "9b", 0.1559, 0.8441, 0.7108], ["O", "9b", 0.181, 0.819, 0.1957]], "relaxed_in": "r²SCAN", "starting_structure": "a calculated one from the Materials Project"}, "ground_state": {"method": "r²SCAN", "program": "dft", "energy_above_hull_meV_per_atom": 74}, "notes_on_the_results": {"notes": ["By their coarse meshes of k-points, the list's energies can be several meV off.", "Another structure of this formula, one from the Materials Project in space group I4_1/a, lies 62 meV per atom below the crystal.", "Spins are parallel out to 2.90 Å, and opposed in 2/3 of the Cu2–Cu2 pairs at 2.96 Å and in 2/3 of the Cu1–Cu2 pairs at 3.39 Å. The spins form alternating (012) layers, 1.0 to 2.1 Å apart.", "This is the lowest state found from ten collinear starts. The list's distances and energies, per Cu, are from rougher runs with fewer k-points, on the structure relaxed from parallel spins. With the two compared states relaxed and with the full k-points, this state lies 8.6 meV per Cu below the state that parallel spins led to. Some spins of a parallel start turned over by themselves, so there is no relaxed parallel state to compare with. The list leaves out further states, from +33 up.", "In its magnetic order, a distortion strains the crystal by up to 1.5% and shifts atoms by up to 0.05 Å, which is averaged out in the structure that is given. Before that averaging, 1/3 of Cu2 has 6 O at 1.93 to 2.03 Å and 2/3 has 6 O at 1.94 to 2.03 Å."]}}